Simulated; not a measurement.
{"formula": "BaMnS2", "space_group": "P4/nmm", "property": "lattice thermal conductivity", "of": {"temperature_K": 300}, "method": {"name": "harmonic phonons by finite displacements in r²SCAN+rVV10", "program": "Our DFT code for the forces and phonopy 4.13 for the interpolation, with our own scripts for the force constants and sums", "known_error": "In our tests of r²SCAN, 11 of 136 crystals with a measured structure had an imaginary mode, and in 7 crystals whose lowest mode was at 20i to 73i cm⁻¹, VASP's lay within 9 cm⁻¹ of it."}, "notes": ["Its magnetic state has less symmetry than its space group, as has any distortion that comes with it, which can split modes, and where it makes two kinds of one named point, the softer is listed.", "Wavevectors q are in the reciprocal axes of the conventional cell.", "The remaining notes are on the crystal's structure and ground state.", "Without a U, the gap in r²SCAN+rVV10 of a compound with moments on an open d shell can be several times too narrow.", "r²SCAN+rVV10 can choose the wrong magnetic order, or give one to a crystal that really has none."], "caution": "The crystal's structure or ground state is in some doubt; see the notes after the results.", "values": {"conductivity_W_per_m_K": null}, "structure": {"origin_choice": 2, "cell": {"a": 4.663, "c": 9.001}, "sites": [["Ba", "2c", 0.25, 0.25, 0.3037], ["Mn", "2c", 0.25, 0.25, 0.9074], ["S", "2a", 0.75, 0.25, 0], ["S", "2c", 0.25, 0.25, 0.6468]], "relaxed_in": "r²SCAN+rVV10", "starting_structure": "a calculated one from the Alexandria database"}, "ground_state": {"method": "r²SCAN+rVV10", "program": "our DFT code", "energy_above_hull_meV_per_atom": 37, "magnetic_order": "antiferromagnetic"}, "notes_on_the_results": {"notes": ["No conductivity was calculated, since the Boltzmann equation needs every phonon to be real.", "There are imaginary modes at 1 of the 7 wavevectors that were calculated. The lowest calculated mode is 18i cm⁻¹ at q = (1/6, 1/6, 0). It has 39% of its kinetic energy on Ba, 38% on S and 23% on Mn, and moves the atoms mostly perpendicular to c. S moves furthest. So the crystal would probably distort at 0 K, unless zero-point motion prevents it. Heat can make such a structure stable, which harmonic phonons can't show.", "The remaining notes are on the crystal's structure and ground state.", "The crystal lies 37 meV per atom above another structure of this formula, one from the Materials Project in space group Pnma."]}, "run_times": {"this_property": ["Our DFT code, r²SCAN+rVV10 single point, 40 runs (spin-polarised): from 7 s (16 atoms, 64 k-points) to 2.5 min (48 atoms, 24 k-points) on 16 vCPUs, summing to 29 min.", "Our DFT code, PBEsol+U single point, 2 runs (16 atoms, spin-polarised): 16 s (24 k-points) and 31 s (96 k-points) on 4 vCPUs (Intel Xeon).", "Our DFT code, PBEsol+U relaxation (16 atoms, 24 k-points, spin-polarised, 5 steps): 23 s on 4 vCPUs (Intel Xeon).", "Our DFT code, PBEsol+U single point with band energies (16 atoms, 96 k-points, bands at 66 k-points, spin-polarised): 9 s on 16 vCPUs (AMD EPYC).", "Our DFT code, PBEsol+U single point with band energies (16 atoms, 96 k-points, bands at 4 k-points, spin-polarised): 34 s on 4 vCPUs (Intel Xeon).", "Our DFT code, PBEsol+U DFPT permittivity and Born charges with their ground state (16 atoms, 72 k-points, further k-points of its own for the field's response, spin-polarised): 1.8 min on 16 vCPUs (Intel Xeon).", "phonopy, phonon spectrum and thermal properties from given force constants (8 atoms): 2 s on 4 vCPUs (Intel Xeon).", "phonopy, phonon density of states from given force constants (8 atoms): 2 s on 4 vCPUs (Intel Xeon).", "Together these used 8.4 vCPU-hours."]}}